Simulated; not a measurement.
{"formula": "Ce3AgSiS7", "space_group": "P6_3", "property": "refractive index and optical absorption", "method": {"name": "r²SCAN by independent particles, moved to HSE06's gap, without excitons, local fields, phonons or spin–orbit coupling", "program": "dft", "known_error": "We have no test on magnets, and in our tests on 54 other crystals with direct gaps over 1.2 eV, it missed the refractive index measured below the gap by 3% on average."}, "notes": ["Spin–orbit coupling, which is left out, splits a partly filled f shell, and may change the gap and this spectrum markedly.", "The onsets share the error of HSE06's gap. We have no test on such magnets, and in our tests on 44 magnetic insulators of 3d metals HSE06 missed the measured gap by 0.7 eV on average.", "The remaining notes are on the crystal's structure and ground state.", "r²SCAN leaves the 4f electron of trivalent Ce at the Fermi level, which can make an insulator a metal. A partly filled 4f shell has several states in r²SCAN, and a calculation can end in one that is up to 0.1 eV per atom above the lowest.", "r²SCAN can choose the wrong magnetic order, or give one to a crystal that really has none."], "caution": "Some of these results are doubtful; see the notes after them.", "values": {"refractive_index_at_long_wavelengths": 2.37, "electronic_permittivity": 5.64, "refractive_index_at_589_nm": 2.47, "refractive_index_at_589_nm_by_polarisation": {"across c": 2.48, "along c": 2.45}, "birefringence_at_long_wavelengths": 0.025, "birefringence_at_589_nm": 0.029, "abbe_number": 18, "onset_of_direct_absorption_at_1_per_μm_eV": 2.91, "onset_above_band_gap_eV": 0.18, "onset_of_direct_absorption_at_10_per_μm_eV": 4.25, "direct_absorption_at_589_nm_per_μm": 0, "efficiency_of_an_ideal_solar_cell_0.5_μm_thick_by_direct_absorption_percent": 4.4}, "structure": {"cell": {"a": 10.39, "c": 5.79}, "sites": [["Ag", "2a", 0, 0, 0], ["Ce", "6c", 0.1239, 0.3599, 0.4527], ["Si", "2b", "1/3", "2/3", 0.8638], ["S", "2b", "1/3", "2/3", 0.2274], ["S", "6c", 0.0894, 0.2655, 0.9676], ["S", "6c", 0.117, 0.5913, 0.7221]], "relaxed_in": "r²SCAN", "starting_structure": "a calculated one from the Materials Project"}, "ground_state": {"method": "r²SCAN", "program": "dft", "energy_above_hull_meV_per_atom": 0, "magnetic_order": "ferromagnetic", "kind_of_order_is_decided_in_this_method": false}, "notes_on_the_results": {"notes": ["Every transition is moved up by 2.03 eV, which makes the least direct gap 2.89 eV, as in HSE06. The band gap in HSE06 is 2.73 eV, and without phonons nothing is absorbed between the two.", "The transition across r²SCAN's least direct gap, at Γ, is forbidden or nearly so: its Kane energy 2|p|²/m is under 0.01 eV. The first transition at that point whose mean Kane energy is 1 eV or more lies 2.16 eV higher.", "The polarisations' onsets lie close together: their spread, from where one reaches 1 per μm to where all do, is 0.04 eV.", "Up to 10 eV, the mean ε₂, smoothed, has peaks of 0.61 at 3.0 eV, 0.36 at 3.8 eV, 1.8 at 4.5 eV and 9.5 at 7.8 eV.", "Sunlight (AM1.5G) offers 3.7 mA/cm² above the band gap of 2.73 eV, of which a film 500 nm thick on a mirror, with no reflection at its front, absorbs 2.0. With only the radiative loss of a perfect absorber with that gap, a film's efficiency would be 4.4%. That is as uncertain as the absorption near the edge.", "The shift exceeds the gap that it corrects, so the strength of the absorption near the edge is uncertain. Where that absorption is strong, the index is uncertain too, even at long wavelengths. In a magnet one shift for all transitions is crude, and those within an ion's own shell, which colour many such crystals, are missing. r²SCAN misplaces the f levels of Ce, so the transitions from or to them are unreliable.", "The remaining notes are on the crystal's structure and ground state.", "The magnetic order is undecided, since the lowest states are too close to rank with confidence.", "Beside the open 4f shell of trivalent Ce, the gap in r²SCAN usually opens at the 4f levels, and one of this size was typically a third of HSE06's in our tests."]}, "run_times": {"this_property": ["HSE06 single point with band energies, 2 runs (24 atoms, 16 k-points, bands at 1 k-point, spin-polarised): 42 to 57 min each on 16 vCPUs (AMD EPYC).", "r²SCAN single point with independent-particle optics, 2 runs (24 atoms, 112 k-points, spin-polarised): 31 min (1 k-point for the optics, 107 empty bands) and 44 min (173 empty bands) on 16 vCPUs (AMD EPYC).", "Together these used 46 vCPU-hours."]}}